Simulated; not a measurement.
{"formula": "Ti3FeIr2Ga2Al", "space_group": "Amm2", "property": "magnetic ground state among collinear orders", "method": {"name": "r²SCAN", "program": "dft", "known_error": "On metals of V to Ni other than oxides and halides in our tests, it told rightly whether a magnet has a net moment or is an antiferromagnet in 82 of 96, made strong magnets' net moments 14% too large on average, and gave moments to 13 of 22 that have no magnetic order. Its competing phases and elements may have used any of our builds. Put on one zero, their energies agreed within 0.13 meV per atom in nine of ten, but about one magnetic run in fifty ended in another state."}, "notes": ["The moments are spins alone, and a site's is that within a sphere whose radius is about 0.4 of its atom's shortest bond.", "A label such as Ti1 counts that element's sites, in the structure's order.", "The values with spin–orbit coupling rest on a further run, with no atom moved and the spins started along c. All the others leave it out.", "Moments that are too large can reverse the polarisation's sign, as they do in iron.", "r²SCAN puts the magnetic metals Cr, Fe and Co too low in energy beside many of their compounds, so one that has been made can seem unstable, most of all where that element is among its competing phases.", "In our tests r²SCAN made most magnetic metals' net moments too large, a few by over half. A weak moment can be several times too large, and even a large one may not be real."], "caution": "Some of these results are doubtful; see the notes after them.", "values": {"magnetic_order": "ferromagnetic", "kind_of_order_is_decided_in_this_method": false, "net_moment_μB_per_formula_unit": 1.85, "magnetisation_T": 0.16, "site_moments_μB": {"Ti1": -0.09, "Ti2": -0.07, "Fe": 2.19}, "spin_polarisation_at_fermi_level_percent": -7, "with_spin_orbit": {"sizes_of_spin_moments_μB": {"Fe": 2.18}, "net_spin_moment_μB_per_formula_unit": 1.81}, "without_it_on_the_same_k_points": {"sizes_of_spin_moments_μB": {"Fe": 2.18}, "net_spin_moment_μB_per_formula_unit": 1.83}, "list_of_orders_from_another_structure_or_filling": [{"order": "spins opposed in none of the Fe–Fe pairs at 2.94 Å, none at 7.19 Å and half at 7.22 Å", "energy_meV_per_magnetic_atom": -7.9}, {"order": "spins opposed in none of the Fe–Fe pairs at 2.94 Å, half at 7.19 Å and 1/4 at 7.22 Å", "energy_meV_per_magnetic_atom": -5.4}, {"order": "spins opposed in none of the Fe–Fe pairs at 2.94 Å, half at 7.19 Å and 3/4 at 7.22 Å", "energy_meV_per_magnetic_atom": -3.8}, {"order": "spins opposed in none of the Fe–Fe pairs at 2.94 Å, all at 7.19 Å and half at 7.22 Å", "energy_meV_per_magnetic_atom": -2.4}, {"order": "parallel spins", "energy_meV_per_magnetic_atom": 0}, {"order": "spins opposed in all of the Fe–Fe pairs at 2.94 Å, half at 7.19 Å and 3/4 at 7.22 Å", "energy_meV_per_magnetic_atom": 21}]}, "structure": {"cell": {"a": 5.915, "b": 12.479, "c": 7.172}, "sites": [["Ti", "4c", 0.2495, 0, 0.4441], ["Ti", "8f", 0.25, 0.189, 0.0025], ["Fe", "4c", 0.284, 0, 0.8154], ["Ir", "4d", 0, 0.1645, 0.3125], ["Ir", "4e", 0.5, 0.1647, 0.3127], ["Ga", "4d", 0, 0.1377, 0.6798], ["Ga", "4e", 0.5, 0.1456, 0.6709], ["Al", "2a", 0, 0, 0.0893], ["Al", "2b", 0.5, 0, 0.1058]], "relaxed_in": "r²SCAN", "starting_structure": "a calculated one from the Open Quantum Materials Database"}, "ground_state": {"method": "r²SCAN", "program": "dft", "energy_above_hull_meV_per_atom": 47}, "notes_on_the_results": {"notes": ["By their coarse meshes of k-points, the list's energies can be several meV off.", "The runs in the list of orders had another structure, spin state or filling of the orbitals than the ground state, so their energies don't measure the coupling of its spins.", "The polarisation is averaged over about 0.1 eV, and is negative since it favours the minority spin.", "The crystal's relaxation began in space group Amm2 with 9 atoms in the primitive cell, and didn't keep that symmetry.", "The magnetic order is undecided, since an order that lay near or below parallel spins in rougher runs has no final run on this structure. The values are for the lowest that has one.", "This is the lowest state found from 17 collinear starts. The list's distances and energies, per Fe, are from rougher runs with fewer k-points, on the structure to which parallel spins first relaxed. With the two compared states relaxed and with the full k-points, the best other state (spins opposed in half of the pairs at 2.94 Å, none at 7.19 Å and all at 7.22 Å) lies 36 meV per Fe higher. The list leaves out further states, from −1.1 up.", "Parallel spins gain 96 meV per Fe by a distortion that changes the crystal's symmetry, to which an opposed order led.", "Another order, which lay 7.9 meV per Fe below parallel spins in the rougher runs, has no final run on this state's structure. So their lead may be smaller."]}}